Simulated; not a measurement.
{"formula": "MgZn4O5", "space_group": "P3m1", "property": "point defect", "of": {"defect": "F on O's site", "site": ["O", "1b", "1/3", "2/3", 0.2214]}, "method": {"name": "r²SCAN supercell at one k-point, searched from several starting structures in PBEsol, corrected for its size, and set against HSE06's band edges", "program": "VASP 6.6.1, with our DFT code for the band edges and the permittivity, and pydefect 0.10.1 for the correction"}, "notes": ["The remaining notes are on the crystal's structure and ground state.", "The gap of an oxide of Zn, Cd, In or tetravalent Sn in r²SCAN is often half the real one."], "caution": "Some of these results are doubtful; see the notes after them.", "values": {"host_band_gap_eV": 2.73, "stable_charges": [1, 0], "transition_levels": [{"charges": "+1/0", "above_valence_band_eV": 2.67, "below_conduction_band_eV": 0.05, "kind": "shallow donor"}], "formation_energy_with_fermi_level_at_valence_band_top_eV": {"+1": -1.55, "0": 1.12}, "formation_energy_with_fermi_level_in_mid_gap_eV": -0.19, "growth_for_these_energies": {"favours_the_defect": "most", "chemical_potentials_from_elements_at_0_K_eV": {"F": -4.42, "O": -3.27}, "in_equilibrium_with": ["the phases into which the crystal would decompose, in its place", "elemental Zn", "solid MgO from the Materials Project", "solid ZnO from the Materials Project", "solid MgF₂ from the Materials Project"]}}, "structure": {"cell": {"a": 3.245, "c": 25.895}, "sites": [["Mg", "1a", 0, 0, 0], ["Mg", "1a", 0, 0, 0.1993], ["Zn", "1a", 0, 0, 0.3981], ["Zn", "1a", 0, 0, 0.5985], ["Zn", "1a", 0, 0, 0.799], ["Zn", "1b", "1/3", "2/3", 0.0984], ["Zn", "1b", "1/3", "2/3", 0.2978], ["Zn", "1b", "1/3", "2/3", 0.4983], ["Zn", "1b", "1/3", "2/3", 0.6988], ["Zn", "1b", "1/3", "2/3", 0.8992], ["O", "1a", 0, 0, 0.1229], ["O", "1a", 0, 0, 0.3215], ["O", "1a", 0, 0, 0.522], ["O", "1a", 0, 0, 0.7224], ["O", "1a", 0, 0, 0.9235], ["O", "1b", "1/3", "2/3", 0.0221], ["O", "1b", "1/3", "2/3", 0.2214], ["O", "1b", "1/3", "2/3", 0.4218], ["O", "1b", "1/3", "2/3", 0.6222], ["O", "1b", "1/3", "2/3", 0.8227]], "relaxed_in": "r²SCAN", "starting_structure": "a calculated one from the Materials Project"}, "ground_state": {"method": "r²SCAN", "program": "our DFT code", "energy_above_hull_meV_per_atom": 22, "magnetic_order": "none"}, "notes_on_the_results": {"notes": ["Charges from +1 to −1 were calculated, in a supercell of 180 atoms whose images lie 9.7 Å apart. There, at one mean-value k-point, away from Γ, VASP relaxed twelve defect structures with PBEsol, and then, with r²SCAN, the best at each charge that the defect held. A relaxation stops, often at its first step in the second functional, once it is predicted to gain under 4 meV more in the first or 8 meV in the second, and that gain is counted. One that runs out of steps may have up to 50 meV left. The size correction (after Kumagai and Oba) uses a static permittivity of 8.1 to 8.7 by axis. Of three sites it is on the one that is lowest at a charge of +1, by 0.02 and 0.08 eV in PBEsol. Its other charges were started only there, and on another site its levels may differ. Of the ten sites that O has, only three were calculated.", "Aligned by the mean electrostatic potential, HSE06's valence-band top lies 0.92 eV below r²SCAN's, and its conduction-band bottom 0.35 eV above r²SCAN's, whose gap is 1.45 eV with the supercell's settings. Unless it is said below, a deep level stays put while those edges move, so its depth changes by that edge's shift.", "The level (+1/0) is shallow: no deeper state of its electron was found by a search that began in PBEsol, and a hydrogen-like model with a calculated band mass of 0.27 free-electron masses binds it by roughly 0.054 eV.", "At a charge of +1, it has 3 Mg at 2.02 Å, where O had 3 Mg at 1.96 Å and 1 Zn at 1.98 Å (of which 1 Zn is now 2.55 Å away).", "These energies put the crystal 22 meV per atom above its competing phases of other formulas, which is within the functional's error, so it is taken as level with them, which narrows the chemical potentials' range or fixes them.", "At a charge of −1 the extra electrons spread widely from each of the search's usual starting structures that settled in PBEsol, whose conduction band lies too low. So four distorted starting structures were relaxed again at a k-point where that band lies 0.96 eV higher. None gave a settled structure with those electrons localised in the gap. A DX centre isn't ruled out.", "F₂ and O₂ are taken as no richer than at 1000 K and 1 bar, and all else is at 0 K. With the Fermi level less than 1.55 eV above the valence-band top its energy is below zero, so it would form until it had pushed the Fermi level back.", "Only the nearest neighbours are listed, so longer bonds may be left out. HSE06 often makes so wide a gap too narrow, by a few tenths of an eV or, in the widest, by over 2 eV, so levels may lie further from one edge or both than is given, and one just inside the true gap may be missed. The edges' error also passes into the formation energies of charged states, and of those with a shallow or localised carrier."], "on_the_method": {"known_error": "Twenty donors' levels were 0.15 eV from measured ones on average, but the seven deeper than 0.1 eV were 0.4 off and the worst 1.4; formation energies were 0.5 eV off for Schottky and Frenkel pairs, nearly all in halides, and a like calculation of neutral oxygen vacancies was 0.8 eV off."}}, "run_times": {"this_property": ["Our DFT code, r²SCAN single point (20 atoms, 49 k-points): 9 s on 4 vCPUs (AMD EPYC).", "Our DFT code, HSE06 single point (20 atoms, 144 k-points): 2.2 min on 16 vCPUs (AMD EPYC).", "Our DFT code, r²SCAN single point with band energies (20 atoms, 144 k-points, bands at 4 k-points): 19 s on 4 vCPUs (AMD EPYC).", "Our DFT code, r²SCAN DFPT Γ-point phonons, permittivity and Born charges with their ground state (20 atoms, 144 k-points, further k-points of its own for the field's response): 92 s on 16 vCPUs (AMD EPYC).", "pydefect, finite-size charge corrections, 11 runs: 2 to 4 s each on 4 vCPUs (Intel Xeon), summing to 34 s.", "Its runs, timed or not, include those on the perfect crystal, and any on an element, but not those behind its hull of competing phases."]}}